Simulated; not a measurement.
{"fragment": "CoCl", "formula": "CoCl", "covered_by": "Cl*, 10 in the cell, or 9.0 a nm²", "face": "CoSi₂(111)", "about": "Part of a network of reactions for the thermal atomic layer deposition of CoSi2 on itself. The slab was cut from the crystal at rev-vdW-DF2's lattice (a = 5.349 Å), and is 10.7 Å thick, with its lowest 50% of atoms held and Si outermost. In rev-vdW-DF2 it had the lowest surface energy of 18 endings of 9 low-index faces that aren't polar, each in its smallest cell, at chemical potentials midway between those of the film's equilibria with its two neighbouring solids. In rev-vdW-DF2's tests of this slab with Cl, CO and an adatom, a finer k-mesh than the energies' moved an energy of adsorption by up to 0.02 eV (1.6%), a wider cell (where the site was the same) by 0.01 eV (1.2%), and more held layers by 0.09 eV (7.5%), where the percentages are of those energies' mean size.", "method": "Plane-wave PAW DFT in our DFT code. rev-vdW-DF2 made the structures and vibrations, from starts that learned potentials proposed, and r²SCAN+rVV10, optB88-vdW and RPBE are single points on those structures. optB88-vdW is close kin to rev-vdW-DF2, so their agreement shows little. RPBE has no dispersion, so it binds large fragments too weakly, to the slab and to each other. A star marks what is adsorbed. Energies are electronic, with no zero-point energy unless they say so. PET-MAD ran with D3 dispersion. The slab is Co36Si72, with its lowest 54 atoms held, in a cell of 1.12 nm² by 27.5 Å, with a dipole correction. Its k-mesh is 2×2 shifted for structures and 3×3 shifted for energies, which are extrapolated from a Gaussian smearing of 0.2 eV. Each energy had a search for lower electronic states. rev-vdW-DF2's also tested for a magnet, and the other methods have spin only where it found one. In a bond or a structure the slab's atoms are marked (s) and the layer's (l), and z is from the slab's highest atom under the layer alone. Atoms count as bonded within 1.22 times the sum of their covalent radii plus 0.1 Å, and hollows of different stacking aren't told apart. Wavenumbers are with the slab held still, so by the reduced mass the stretch of a bond to one of its atoms is too low, by up to about half where that atom is much the lighter. The layer is held still too, so the stretch of a heavy atom's bond to one of its light atoms can be several times too low. The layer's copies are spectators, and whatever the equation names is added to them. Every structure has that same count, which stay whole on the slab but are arranged anew, and its energy is taken against the layer alone, as its own search arranged it, which needn't be the lowest way. What is added can squeeze the spectators into the rest of a small cell, which can cost more than on a wide face at this coverage. Only a metal atom that is added, bare or in a complex, may bond to spectators, and not if one of its ligands is their like. Any other bond to one counts as another species, and so as another step. Whether such a layer would form, or last at a process's temperature, isn't tested here.", "the_layer_alone_in_rev-vdW-DF2": {"copies_by_their_bonds": {"Cl to 1 Si": 9, "Cl to 1 Co and 1 Si": 1}, "it_rebuilds_the_face": "It moves atoms of the slab by up to about 1.5 Å."}, "known_errors": ["Against 9 binding energies of H, O and small molecules on Ru, Rh and Ir, derived from measurements, the mean absolute error was 0.33 eV (29% of the mean size) in rev-vdW-DF2, 0.49 (43%) in r²SCAN+rVV10, 0.33 (29%) in optB88-vdW and 0.29 (25%) in RPBE. In rev-vdW-DF2, all of them were too strong. RPBE's error is mostly that of NH₃ and two alkanes, which it binds too weakly or not at all. In rev-vdW-DF2, 7 differences between them of over 0.2 eV (0.61 on average) were 25% off, and 100% had the right sign. So rev-vdW-DF2 missed our pass mark (0.2 eV and 25%, with differences under 50% off and 85% right in sign). Trends between faces are barely tested. No measured case had a halogen, a precursor or a large ligand, or was on Mo or a compound.", "In all 26 whole reactions that were checked against tabulated enthalpies (of metal halides, carbonyls and RuO₄), all four methods put the way from the gaseous precursor to the film too far uphill, by a mean 1.6 to 1.9 eV a molecule (47% to 57% of the mean size). Their spread doesn't show this error, and how it's shared among the steps is unknown.", "That check is of clean faces. Among spectators only two values were checked, water's binding among O on Ru and CO's barrier to burning among O on Rh (with 0.44 of a layer, against the measured 0.5), and the mean absolute error was 0.18 eV (20% of the mean size) in rev-vdW-DF2, 0.33 (37%) in r²SCAN+rVV10, 0.18 (21%) in optB88-vdW and 0.27 (30%) in RPBE. These are too few for a pass.", "A lower arrangement may exist. A fragment that is no step's reactant has seldom had such a start.", "Of 161 random states and tops on covered faces, a search twice as long from another seed found one lower by over 0.1 eV for 29 (18%), by 1.12 eV at most, and only a higher one for 25. It found one for 1 of the 2 that had none.", "In 14 random cases with no spin in the narrower cells, VASP's r²SCAN+rVV10 gave the saddles' heights over their two ends within 0.008 eV of this program's on average (1.0% of their mean size), and 0.04 eV at worst."], "search": "The learned potential PET-MAD relaxed 121 starts, and then 64 changes to the lowest. One more had DFT's state on the clean face, held while the spectators settled. Some were set aside, as it bonded to a spectator (108 starts); a spectator rose out of contact with the slab (6 starts). Another learned potential relaxed the lowest again. DFT relaxed 5 of the proposed structures.", "reaction": "Co(solid) + HCl(g) → CoCl* + 0.5 H2(g)", "its_energy_eV": {"covered": {"rev-vdW-DF2": 0.63, "r²SCAN+rVV10": 0.52, "optB88-vdW": 0.61, "RPBE": 1.54, "range": "1.02 eV, 124% of their mean size (0.11 eV without RPBE)", "signs": "agree"}, "clean": {"rev-vdW-DF2": -1.17, "r²SCAN+rVV10": -1.05, "optB88-vdW": -1.18, "RPBE": -0.95}}, "rise_from_the_clean_face_eV": {"rev-vdW-DF2": 1.8, "r²SCAN+rVV10": 1.57, "optB88-vdW": 1.79, "RPBE": 2.49, "range": "0.92 eV, 48% of their mean size (0.23 eV without RPBE)", "signs": "agree"}, "in_rev-vdW-DF2": {"bonded": "Co to 3 Co and 4 Si", "bonded_on_the_clean_face": "Co to 3 Co and 4 Si; Cl to 1 Si", "bonds_to_the_slab_Å": {"Co1–Si(s)": [2.25, 2.29, 2.29, 2.4], "Co1–Co(s)": [2.61, 2.66, 2.66]}, "own_bonds_Å": {"Co1–Cl2": 2.1}, "bader_charge_e": -0.38, "bader_charges_e": {"Co1": 0.07, "Cl2": -0.46}, "work_function_eV": {"the_layer_alone": 5.88, "with_it": 5.65}, "moment_of_the_cell_μB": 1.44, "wavenumbers_cm-1": "64 71 139 207 222 400", "to_the_nearest_spectators_Å": ["Co1–Cl(l) 3.42", "Co1–Cl(l) 3.45", "Co1–Cl(l) 3.47"], "structure_Å": "Co1 0.00 0.00 0.28; Cl2 0.01 -0.10 2.37; Si(s) 0.00 0.10 -2.12; Co(s) -1.82 -1.03 -1.36; Co(s) 1.84 -1.03 -1.35; Co(s) -0.01 2.23 -1.08; Si(s) 1.85 1.05 -0.57; Si(s) 0.00 -2.09 -0.56; Si(s) -1.86 1.04 -0.57; Cl(l) -0.09 3.32 1.10; Cl(l) 2.88 1.68 1.17; Cl(l) -2.95 1.59 1.17"}, "notes_on_the_results": {"doubts": ["CoCl*, with the layer, moves an atom of the slab by about 1.13 Å, so it doesn't simply lie on the face as that was cut."]}, "run_times": ["a search for a fragment's layers with the learned potential PET-MAD (126 atoms): 2,509 s on 16 vCPUs (AMD EPYC).", "anneals by molecular dynamics, and relaxations with a learned potential, and not DFT (118 atoms): 99 s on one shared H100.", "relaxations with a learned potential, and not DFT, 2 runs (118 to 120 atoms): 2 s each on one shared H100.", "rev-vdW-DF2 relaxation of a slab in our DFT code, 10 runs (118 to 120 atoms): 76 to 273 s each on 16 vCPUs (AMD EPYC, Intel Xeon).", "rev-vdW-DF2 single point on a slab in our DFT code, with a search for lower electronic states, 2 runs (118 atoms): 29 to 479 s each on 16 vCPUs (AMD EPYC).", "a search for a fragment's poses with the learned potential PET-MAD (110 atoms): 263 s on 16 vCPUs (AMD EPYC).", "a search for a fragment's poses among spectators with the learned potential PET-MAD (120 atoms): 1,070 s on 16 vCPUs (AMD EPYC).", "a search for spectators' places around a held fragment with the learned potential PET-MAD (120 atoms): 266 s on 16 vCPUs (Intel Xeon).", "r²SCAN+rVV10 single point on a slab in our DFT code, with a search for lower electronic states (118 atoms): 257 s on 16 vCPUs (AMD EPYC).", "optB88-vdW single point on a slab in our DFT code, with a search for lower electronic states (118 atoms): 79 s on 16 vCPUs (AMD EPYC).", "RPBE single point on a slab in our DFT code, with a search for lower electronic states (118 atoms): 58 s on 16 vCPUs (AMD EPYC).", "rev-vdW-DF2 single point on a slab in our DFT code, with a search for lower electronic states, 2 runs (120 atoms): 199 to 226 s each on 32 vCPUs (AMD EPYC).", "rev-vdW-DF2 force constants of an adsorbate by finite differences in our DFT code (120 atoms): 432 s on 16 vCPUs (AMD EPYC).", "r²SCAN+rVV10 single point on a slab in our DFT code, with a search for lower electronic states (120 atoms): 418 s on 32 vCPUs (AMD EPYC).", "optB88-vdW single point on a slab in our DFT code, with a search for lower electronic states (120 atoms): 209 s on 32 vCPUs (AMD EPYC).", "RPBE single point on a slab in our DFT code, with a search for lower electronic states (120 atoms): 130 s on 32 vCPUs (AMD EPYC)."]}